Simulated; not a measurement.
{"conductor": "NiSi2 (fluorite)", "space_group": "Fm-3m (225)", "shape": "a free-standing (100) film with both faces ending in Si", "atoms_in_the_bare_cut's_repeat": "Ni2Si6", "nominal_thickness_nm_at_r²SCAN's_lattice": 0.72, "series": ["The (100) films of NiSi2 (fluorite) with both faces ending in Si", "Conductors' bare films of about 0.7 nm in thickness"], "about": "The ballistic conductance counts the channels that are open along the current, with the atoms at rest. It's the most that this perfect periodic structure could pass, with ideal contacts, and isn't a resistivity: a real line conducts far less once it's longer than a mean free path, and roughness can scatter its surface's states most.", "method": "Plane-wave PAW DFT in VASP, in r²SCAN, PBEsol and RPBE, at 450 eV, with the datasets Si and Ni, about 15 Å of vacuum and no dipole correction. The structure is r²SCAN's, and in PBEsol and RPBE it's scaled evenly to that method's own bulk volume, without being relaxed again. The self-consistent run, which gives the work function, has a Gaussian smearing of 0.06 eV, and k-points that span 60 Å or more. In its fixed potential we took the bands and their slopes at 225 k-points in r²SCAN, on a mesh that is 2 times as fine near the Fermi level. Our own script then continued each level linearly across its cell of that mesh, found the chemical potential at 300 K, and averaged the number of open channels over the electrons' energies. The bulk's values are calculated likewise, along the same direction. The nominal thickness is that of a layer that holds the conductor's atoms at the bulk's mean volume for an atom. The excess energy is at 0 K, over as much of the bulk crystal as its atoms make, with the rest as diamond Si. That is a lower bound, as the conductor may form a richer compound before it can stand beside that element. 1 fΩ m² is 10⁻¹⁵ Ω m², and one quantum is 77.5 µS.", "structure_found_by": "It's a flat cut through the crystal. It keeps r²SCAN's bulk lattice along its plane, in the shortest repeat. PBEsol relaxed all its atoms, both as cut and from a shaken start with no symmetry. The shaken one ended no lower, to within 5 meV, so r²SCAN then relaxed the other. Longer repeats and other packings weren't searched, so it needn't be the lowest form, and a real film might reconstruct or break up. r²SCAN's relaxation has 0.1 eV of smearing, and k-points that span 40 Å or more. With those it also tried a start with parallel moments and one with mixed signs. No moment of 0.1 μB stayed that lowers the cell by 3 meV, so the final runs start with no spin.", "tests": "Our sums gave free electrons' exact conductance within 1% in one, two and three dimensions, but they can miscount at a node or a small gap, usually upwards, unless the mesh there is very fine. Several metals' bulk conductances are within about 1% of those that a second code, our DFT code, gave by another method, and CoSi's and CuAl2's within 3%. A finer mesh moved most tested bulks' by at most about 1%. In seven films, of Cu, Ru, Mo, NiAl, MoP, CoSi and NbAs, a cutoff of 600 eV, 5 Å more vacuum, denser k-points or a finer mesh for the bands moved r²SCAN's conductance by at most 1.1%, its excess energy by 0.4% and its work function by 0.03 eV (0.7%). ", "lab_check": "The conductance hasn't been checked against measurements. The work functions missed our check, on 24 clean faces of ten elements, in films of 1.5 nm or more, against Derry, Kern and Worth's recommended values (as arXiv:1902.07811 quotes them). On average r²SCAN's were 0.28 eV (5.9%) off, PBEsol's 0.20 eV (4.2%) and RPBE's 0.41 eV (8.7%), mostly too low, where our mark was 5%. Their changes between faces were 38 to 43% off, against a mark of 35%, though about 89% had the right sign.", "results": {"r²SCAN": {"ballistic_conductance_along": {"[011]": {"in_quanta_of_2e2_over_h_per_nm_of_width": 9.07, "per_area_of_the_cross_section_per_fOhm_m2": 0.98, "the_bulk's_per_fOhm_m2": 0.551, "over_the_bulk's": 1.78, "quanta_with_the_chemical_potential_shifted_by_eV": {"-0.2": 9.11, "-0.1": 9.02, "+0.1": 9.12, "+0.2": 9.22}, "conductivity_over_the_bulk's_if_all_states_had_one_lifetime": 2.37}, "[001]": {"in_quanta_of_2e2_over_h_per_nm_of_width": 9.66, "per_area_of_the_cross_section_per_fOhm_m2": 1.04, "the_bulk's_per_fOhm_m2": 0.522, "over_the_bulk's": 2.0, "quanta_with_the_chemical_potential_shifted_by_eV": {"-0.2": 9.91, "-0.1": 9.79, "+0.1": 9.56, "+0.2": 9.55}, "conductivity_over_the_bulk's_if_all_states_had_one_lifetime": 2.37}}, "density_of_states_at_the_chemical_potential_per_eV_and_atom_of_the_conductor": 0.316, "the_bulk's_density_of_states": 0.272, "work_function_eV": 5.02, "excess_energy_eV_per_atom": 0.385, "excess_energy_per_nominal_surface_J_m2": 1.7}, "PBEsol": {"lengths_scaled_by": 1.0016, "ballistic_conductance_along": {"[011]": {"in_quanta_of_2e2_over_h_per_nm_of_width": 9.21, "per_area_of_the_cross_section_per_fOhm_m2": 0.993, "the_bulk's_per_fOhm_m2": 0.584, "over_the_bulk's": 1.7, "quanta_with_the_chemical_potential_shifted_by_eV": {"-0.2": 9.32, "-0.1": 9.21, "+0.1": 9.27, "+0.2": 9.37}, "conductivity_over_the_bulk's_if_all_states_had_one_lifetime": 2.16}, "[001]": {"in_quanta_of_2e2_over_h_per_nm_of_width": 9.78, "per_area_of_the_cross_section_per_fOhm_m2": 1.05, "the_bulk's_per_fOhm_m2": 0.552, "over_the_bulk's": 1.91, "quanta_with_the_chemical_potential_shifted_by_eV": {"-0.2": 9.97, "-0.1": 9.95, "+0.1": 9.65, "+0.2": 9.62}, "conductivity_over_the_bulk's_if_all_states_had_one_lifetime": 2.16}}, "density_of_states_at_the_chemical_potential_per_eV_and_atom_of_the_conductor": 0.343, "the_bulk's_density_of_states": 0.29, "work_function_eV": 4.96, "excess_energy_eV_per_atom": 0.347, "excess_energy_per_nominal_surface_J_m2": 1.53}, "RPBE": {"lengths_scaled_by": 1.0172, "ballistic_conductance_along": {"[011]": {"in_quanta_of_2e2_over_h_per_nm_of_width": 9.19, "per_area_of_the_cross_section_per_fOhm_m2": 0.975, "the_bulk's_per_fOhm_m2": 0.595, "over_the_bulk's": 1.64, "quanta_with_the_chemical_potential_shifted_by_eV": {"-0.2": 9.18, "-0.1": 9.26, "+0.1": 9.24, "+0.2": 9.51}, "conductivity_over_the_bulk's_if_all_states_had_one_lifetime": 1.99}, "[001]": {"in_quanta_of_2e2_over_h_per_nm_of_width": 9.74, "per_area_of_the_cross_section_per_fOhm_m2": 1.03, "the_bulk's_per_fOhm_m2": 0.569, "over_the_bulk's": 1.82, "quanta_with_the_chemical_potential_shifted_by_eV": {"-0.2": 9.57, "-0.1": 9.94, "+0.1": 9.58, "+0.2": 9.67}, "conductivity_over_the_bulk's_if_all_states_had_one_lifetime": 1.99}}, "density_of_states_at_the_chemical_potential_per_eV_and_atom_of_the_conductor": 0.368, "the_bulk's_density_of_states": 0.3, "work_function_eV": 4.84, "excess_energy_eV_per_atom": 0.32, "excess_energy_per_nominal_surface_J_m2": 1.37}}, "agreement_on_the_conductance_per_area": {"[011]": {"range_across_methods_as_percent_of_their_mean": 2, "it_is": "above the bulk's in every method"}, "[001]": {"range_across_methods_as_percent_of_their_mean": 2, "it_is": "above the bulk's in every method"}}, "inside_the_film": {"about": "In r²SCAN. The shares of the conductance along [011] weigh each state by its projections on the atoms' spheres, which favour d orbitals.", "layers": 5, "spacings_of_the_top_layers_in_the_bulk_and_here_A": [[1.346, 1.468], [1.346, 1.274], [1.346, 1.274]], "percent_of_the_conductance_by_layer_from_the_top": [["Si2", 22.7], ["Ni", 22.8], ["Si2", 9.0], ["Ni", 22.8], ["Si2", 22.7]]}, "structure_in_r²SCAN": {"repeat_A": [[3.8064, 0.0, 0.0], [0.0, 3.8064, 0.0]], "currents'_directions": {"[011]": [1.0, 0.0, 0.0], "[001]": [0.707, 0.707, 0.0]}, "atoms_A": [["Si", 3.806, 1.903, 7.458], ["Si", 1.903, 0.0, 7.458], ["Ni", 1.903, 1.903, 8.926], ["Si", 1.903, 0.0, 10.2], ["Si", 3.806, 1.903, 10.2], ["Ni", 3.806, 0.0, 11.474], ["Si", 3.806, 1.903, 12.942], ["Si", 1.903, 0.0, 12.942]]}, "run_times": ["r²SCAN relaxation of a bulk crystal, in VASP, 4 runs (2 to 3 atoms): 14 to 37 s each on 16 vCPUs (AMD EPYC, Intel Xeon).", "r²SCAN bands of a bulk crystal, in VASP (3 atoms): 272 s on 32 vCPUs (AMD EPYC).", "PBEsol relaxation of a bulk crystal, in VASP, 4 runs (2 to 3 atoms): 5 to 131 s each on 16 vCPUs (AMD EPYC, Intel Xeon).", "PBEsol bands of a bulk crystal, in VASP (3 atoms): 109 s on 32 vCPUs (AMD EPYC).", "RPBE relaxation of a bulk crystal, in VASP, 4 runs (2 to 3 atoms): 10 to 18 s each on 16 vCPUs (AMD EPYC, Intel Xeon).", "RPBE bands of a bulk crystal, in VASP (3 atoms): 127 s on 32 vCPUs (AMD EPYC).", "PBEsol relaxation of a film, in VASP, 2 runs (8 atoms): 29 to 143 s each on 16 vCPUs (Intel Xeon).", "r²SCAN relaxation of a film, in VASP (8 atoms): 80 s on 16 vCPUs (AMD EPYC).", "r²SCAN single point of a film, in VASP, 2 runs (8 atoms): 260 to 401 s each on 16 vCPUs (AMD EPYC, Intel Xeon).", "r²SCAN bands of a film, in VASP (8 atoms): 776 s on 16 vCPUs (AMD EPYC).", "r²SCAN single point of a bulk crystal, in VASP, 2 runs (2 to 3 atoms): 27 to 56 s each on 16 vCPUs (AMD EPYC, Intel Xeon).", "PBEsol bands of a film, in VASP (8 atoms): 347 s on 16 vCPUs (AMD EPYC).", "PBEsol single point of a bulk crystal, in VASP, 2 runs (2 to 3 atoms): 9 to 50 s each on 16 vCPUs (AMD EPYC, Intel Xeon).", "RPBE bands of a film, in VASP (8 atoms): 283 s on 16 vCPUs (Intel Xeon).", "RPBE single point of a bulk crystal, in VASP, 2 runs (2 to 3 atoms): 9 to 28 s each on 16 vCPUs (AMD EPYC, Intel Xeon)."]}